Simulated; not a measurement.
{"formula": "Cd4P2I3", "space_group": "Pbca", "property": "relaxed structure and ground state", "method": {"name": "r²SCAN-L", "program": "VASP 6.6.1", "in_general": "The crystal is relaxed with density functional theory in VASP, a plane-wave PAW code, using r²SCAN-L, a meta-GGA functional that takes the density's Laplacian in place of the orbitals' kinetic energy, with spin. DFT starts from a learned potential's guess (PET-MAD or PET-OMat) where that lies near the starting structure, and from the starting structure too where the guess goes far. A few collinear magnetic orders are tried wherever a moment survives, and the relaxation keeps the starting symmetry unless such an order lowers it. All this is at 0 K, for perfectly ordered crystals, without zero-point energy, spin–orbit coupling, a Hubbard U or long-range dispersion forces. VASP gives the energies, forces and stresses, and our own optimiser moves the atoms and the cell, with the stress corrected for the finite cutoff. With moments it converges badly in VASP at these settings. In our tests on 16 small magnets a tenth of its runs failed, and only four crystals had a result after four or more hours on 16 CPUs. Four elements that it doesn't take here converged in it to energies that seem too low by over 0.1 eV per atom, and a compound could do the same.", "caveats": ["Spin–orbit coupling, which is left out, may narrow this gap. In our tests on 207 iodides, pooled over methods from PBE and r²SCAN to hybrids and G₀W₀, it took 0.2 eV off the gap in the median, and up to 0.5.", "In our tests this functional took one or more elements, which it isn't run on, to energies that seem too low by over 0.1 eV per atom. A compound could do the same."]}, "values": {"volume_Å3_per_atom": 29.67, "density_g_per_cm3": 5.55, "formation_energy_eV_per_atom": -0.437, "band_gap_eV": 1.71, "least_direct_gap_eV": 1.71, "magnetic_order": "none"}, "structure": {"cell": {"a": 12.744, "b": 13.056, "c": 12.837}, "sites": [["Cd", "8c", 0.0417, 0.2146, 0.0704], ["Cd", "8c", 0.0866, 0.0594, 0.7905], ["Cd", "8c", 0.0945, 0.5176, 0.9307], ["Cd", "8c", 0.2031, 0.5911, 0.5746], ["P", "8c", 0.0525, 0.5468, 0.4519], ["P", "8c", 0.0961, 0.1026, 0.5976], ["I", "8c", 0.0622, 0.7446, 0.676], ["I", "8c", 0.1834, 0.0737, 0.2469], ["I", "8c", 0.2479, 0.6804, 0.93]], "relaxed_in": "r²SCAN-L", "starting_structure": "a measured one from the Crystallography Open Database", "before_relaxation": {"space_group": "Pbca", "cell": {"a": 12.654, "b": 12.89, "c": 12.725}, "sites": [["Cd", "8c", 0.041, 0.2146, 0.0735], ["Cd", "8c", 0.0881, 0.0579, 0.7902], ["Cd", "8c", 0.0947, 0.5178, 0.9304], ["Cd", "8c", 0.2032, 0.5928, 0.5745], ["P", "8c", 0.0531, 0.5476, 0.452], ["P", "8c", 0.0964, 0.102, 0.5982], ["I", "8c", 0.0631, 0.7485, 0.676], ["I", "8c", 0.1828, 0.0748, 0.247], ["I", "8c", 0.2471, 0.6812, 0.9296]]}}, "measured": ["Measured at an unlisted temperature: a = 12.654 Å, b = 12.890 Å and c = 12.725 Å (Rebbah et al., Acta Crystallographica B, 1980; COD 1001135). The relaxed volume is 2.9% larger. In the measured cell, the relaxed fractional coordinates put every atom within 0.06 Å of its measured place."], "notes_on_the_results": {"notes": ["Relaxed Cd₄P₂I₃: space group Pbca, 72 atoms in the primitive cell, 29.67 Å³ per atom, 5.55 g/cm³", "Neighbours: Cd1 has 2 P at 2.51 Å (167° apart) and 4 I at 3.26 to 3.56 Å [1 more I at 3.94 Å]. Cd2 has 2 P at 2.53 and 2.54 Å (158° apart) and 3 I (1 at 3.10, 1 at 3.19 and 1 at 3.45 Å) [1 more I at 3.89 Å]. Cd3 has 2 P at 2.66 and 2.69 Å, 2 I at 2.88 and 2.89 Å and 1 Cd at 3.03 Å [CdP₂I₂ tetrahedron, angles 92 to 116°]. Cd4 has 2 P at 2.55 and 2.58 Å (146° apart), 3 I (1 at 2.99, 1 at 3.10 and 1 at 3.56 Å) and 1 Cd at 3.48 Å [1 more I at 4.05 Å]. P1 has 1 P at 2.19 Å and 3 Cd (1 at 2.51, 1 at 2.53 and 1 at 2.55 Å). P2 has 5 Cd at 2.51 to 2.69 Å. I1 has 4 Cd at 2.99 to 3.56 Å. I2 and I3 have 4 Cd at 2.88 to 3.56 Å.", "Formation energy: −0.437 eV per atom, from hcp Cd (space group P6_3/mmc), black P (space group Cmce; measured enthalpies usually start from red P or else from white P, which lies higher) and solid I₂ (space group Cmce).", "Magnetism: no moments survive from a start with parallel spins.", "Band gap (r²SCAN-L): 1.71 eV, direct, at Γ. Spin–orbit coupling, which is left out, may narrow this gap. In our tests on 207 iodides, pooled over methods from PBE and r²SCAN to hybrids and G₀W₀, it took 0.2 eV off the gap in the median, and up to 0.5."]}, "run_times": {"this_calculation": ["The learned potential PET-MAD, first guess at the structure, which DFT may not use (72 atoms): 16 s on 4 vCPUs (AMD EPYC).", "VASP, r²SCAN-L single point (72 atoms, 2 k-points, spin-polarised, light settings): 44 min on 16 vCPUs (AMD EPYC).", "VASP, r²SCAN-L single point (72 atoms, 3×3×3 k-mesh): 1.7 h on 32 vCPUs (AMD EPYC).", "The learned potential PET-OMat, finite-difference Hessian to precondition DFT's relaxation (72 atoms): 18 s on 4 vCPUs (AMD EPYC).", "VASP, r²SCAN-L relaxation (72 atoms, 2 k-points, 4 steps): 1.9 h on 16 vCPUs (AMD EPYC).", "VASP, r²SCAN-L single point with band energies (72 atoms, 4 k-points, bands at 43 k-points): 2.6 h on 32 vCPUs (AMD EPYC).", "Together these used 179 vCPU-hours."]}}